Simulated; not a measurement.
{"formula": "UIrSi", "space_group": "Pnma", "property": "orbital make-up of the electronic states", "method": {"name": "r²SCAN, with Löwdin's projections of the states", "program": "our DFT code", "known_error": "In our tests on 61 crystals, our DFT code and VASP agreed within 0.05 eV on a centre and 1 point on a share nine times in ten, but another choice of orbitals often changes a share by 10 to 60% of itself, and typically moves a centre by 0.1 eV, or by 0.3 for an early metal's d and 0.7 for a metal's p."}, "notes": ["Our DFT code projects the states on free atoms' orbitals, made orthogonal by Löwdin's method, and our own script averages over energy, so counts and shares are approximate.", "A shell's centre is the mean energy of the middle 80% of its filled states, over all its element's atoms, and its marks are the means around their 10% and 90% points. Its count includes its share of the bonds, so a formally empty shell has one too.", "Energies are from the Fermi level, and states are counted down to −12 eV, or −17 for U 6d and Si 3p. A shell may have gaps between its marks, so its centre is a mean and needn't be a level. Weight in a distant band can pull a mark far out, and the centre too.", "In reality the 5f states of U are much changed by spin–orbit coupling and by correlation, which are left out, so their figures are only a rough guide.", "Densities of states are of both spins, and are converged to about 5%, except beside narrow peaks and in dips. Those at the Fermi level are averaged over about 0.1 eV, so beside a steep edge they take in its tail.", "The rest of the states lies in shells that aren't named, such as most elements' outer s, or in no orbital, as between the atoms. Most metals' empty p shells aren't projected on, so their neighbours' counts and shares take in part of that weight.", "The d shell of U is wide enough to take in part of the neighbours' states, so its weight in the filled states and at the Fermi level can be too high.", "These states are calculated without spin–orbit coupling, which would split Ir 5d.", "The remaining notes are on the crystal's structure and ground state.", "A partly filled 5f shell has several states in r²SCAN, and a calculation can end in one that is up to 0.1 eV per atom above the lowest, with another gap and another ranking of the magnetic orders. In our tests, r²SCAN's volumes for metals with moments on uranium ran from 4% too small to 7% too large.", "DFT can miss strong correlation in the 5f bands of uranium, so the real states at the Fermi level may be quite different.", "r²SCAN can give a metal moments that are too large, or that the real one lacks, and can choose the wrong order."], "caution": "The crystal's structure or ground state is in some doubt; see the notes after the results.", "structure": {"cell": {"a": 6.976, "b": 4.261, "c": 7.402}, "sites": [["U", "4c", 0.0114, 0.25, 0.2056], ["Ir", "4c", 0.2837, 0.25, 0.911], ["Si", "4c", 0.1797, 0.25, 0.5844]], "relaxed_in": "r²SCAN", "starting_structure": "a calculated one from the Materials Project"}, "values": {"filled_shells": {"U 6d": {"electrons_per_atom": 2.8, "centre_eV": -3.49, "lower_mark_eV": -7.9, "upper_mark_eV": -0.7}, "U 5f": {"electrons_per_atom": 2.9, "centre_eV": -1.0, "lower_mark_eV": -3.3, "upper_mark_eV": -0.3}, "Ir 5d": {"electrons_per_atom": 7.8, "centre_eV": -3.46, "lower_mark_eV": -5.3, "upper_mark_eV": -1.6}, "Si 3p": {"electrons_per_atom": 2.6, "centre_eV": -3.6, "lower_mark_eV": -5.8, "upper_mark_eV": -0.7}}, "states_at_the_fermi_level_per_eV_per_atom": 0.45, "mean_states_per_eV_per_atom_in_ranges_from_the_fermi_level": {"−1.5 to 0 eV": 0.99, "−0.3 to 0 eV": 0.74, "0 to 0.3 eV": 0.82, "0 to 1.5 eV": 1.62}, "shares_at_the_fermi_level_percent": {"U 5f": 57, "U 6d": 15, "Ir 5d": 12, "Si 3p": 10, "the rest": 5}, "states_at_the_fermi_level_per_eV_per_atom_of_its_element": {"U 6d": 0.2, "U 5f": 0.77, "Ir 5d": 0.16, "Si 3p": 0.14}}, "ground_state": {"method": "r²SCAN", "program": "our DFT code", "energy_above_hull_meV_per_atom": 8, "magnetic_order": "antiferromagnetic"}, "notes_on_the_results": {"notes": ["Within 1.5 eV of the Fermi level the density of states, per eV and atom and averaged over about 0.1 eV, is highest (2.74) at the upper end of that range. Within 1.5 eV of the Fermi level it is lowest (0.45) at the Fermi level.", "The remaining notes are on the crystal's structure and ground state.", "The crystal lies 8 meV per atom above another structure of this formula, one from our own calculations in space group Imm2.", "The ground state's moments on uranium are the spins alone, without the orbital moments that spin–orbit coupling brings. The real moments on uranium, and their order, may be quite different, and in many such metals they vanish."]}, "run_times": {"this_property": ["Our DFT code, r²SCAN single point with density of states (24 atoms, 100 k-points, 720-point k-mesh for the density of states, spin-polarised): 4.2 min on 16 vCPUs (AMD EPYC)."]}}